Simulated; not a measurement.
{"material": "amorphous Mg₀.₇Sc₀.₃O₁.₁₅ on GaN", "family": "amorphous insulators on GaN and silicon carbide", "design": {"channel": "GaN", "host": "Mg", "guest": "Sc", "share": 0.3, "nitrogen": 0}, "what": "one cell of amorphous Mg₀.₇Sc₀.₃O₁.₁₅", "formula": "Mg42Sc18O69", "method": "Quenched from the melt with the learned potential PET-MAD, which also gave the vibrations, and relaxed with its cell in r²SCAN (our DFT code). The gap with vibrations is from one snapshot, so its difference from the gap at rest is noisy. A gap is at Γ. It passes over one filled level for every 20 anions, and up to as many empty ones that are spread over fewer than ten atoms. The optical permittivity is from r²SCAN in VASP.", "check_against_measurements": {"summary": "Barriers for holes were compared with 18 photoemission values from three groups, mostly of simple oxides on GaN. A change of insulator within one group's values was 0.63 eV off, against 1.03 eV for predicting no change, but among the metal oxides alone it was hardly better than predicting no change. Barriers for electrons failed the same check (1.6 eV off, no better than no change), and oxynitrides, the interface's own dipole and the other properties are unchecked.", "properties": {"barrier for holes": {"bar": "missed, with an error in a change of 0.63 eV, where 0.5 was allowed and predicting no change gives 1.03", "least_change_taken_as_resolved": "0.65 eV"}}, "failed": {"barrier for electrons": "an error in a change of 1.63 eV, against a bar of 0.50 and 1.60 for predicting no change"}}, "known_limit": "Against 12 measured cases on GaN and SiC, ten of this method's conduction edges were within about 0.8 eV, as often high as low. MgO's was about 3 eV too low, and that of an oxide of Al and Ti 1.5 eV too high. So a change in the barrier for electrons between insulators was no better than predicting none.", "caveats": ["By our own rule, a cell is partly crystallised if its cations' strongest Bragg peak is over half a perfect crystal's. Glassy ones have 0.15 to 0.4 of it, and some lie between.", "The hybrid's gaps of these glasses can miss those of real films by about 2 eV either way. Silica's is 9.9 eV against a measured 8.9 (Afanas'ev and Stesmans, 2000), and MgO's barriers on GaN are 2.3 eV for holes and 0.1 for electrons, against a measured 1.2 and 2.8 (Supardan and colleagues, 2019)."], "quench_ps": 13.8, "partly_crystallised": false, "density_g_cm3": 3.158, "optical_permittivity_zz": 3.317, "gap_ev": {"r2scan": 3.95, "hse06": 4.904, "dielectric_dependent_pbe0": 6.113, "dielectric_dependent_pbe0_with_vibrations": 5.64}, "cations": {"Mg": {"anions_around": 4.476, "median_bond_angstrom": 2.013}, "Sc": {"anions_around": 5.444, "median_bond_angstrom": 2.091}}, "largest_force_left_ev_angstrom": 0.027, "structure_from_learned_potential": {"lattice_angstrom": [[11.554, 0.0, 0.0], [0.0, 11.554, 0.0], [0.0, 0.0, 11.554]], "sites_fractional": [["O", 0.1625, 0.2827, 0.1063], ["O", 0.8778, 0.4017, 0.5208], ["O", 0.594, 0.8119, 0.4397], ["Mg", 0.2088, 0.8052, 0.3401], ["O", 0.008, 0.6055, 0.6083], ["Mg", 0.7256, 0.7537, 0.6608], ["O", 0.2995, 0.6838, 0.8667], ["O", 0.7007, 0.0026, 0.3483], ["Mg", 0.0509, 0.9973, 0.4392], ["O", 0.2416, 0.4839, 0.7347], ["O", 0.3447, 0.085, 0.0344], ["O", 0.0994, 0.8512, 0.5195], ["O", 0.3143, 0.457, 0.0122], ["O", 0.9812, 0.008, 0.7619], ["Sc", 0.8363, 0.7704, 0.9425], ["O", 0.442, 0.1107, 0.2867], ["O", 0.9127, 0.3679, 0.0311], ["Mg", 0.8054, 0.032, 0.7455], ["O", 0.5518, 0.72, 0.6698], ["Sc", 0.6846, 0.9138, 0.1962], ["Mg", 0.8532, 0.4041, 0.3433], ["Mg", 0.2815, 0.073, 0.3436], ["O", 0.5956, 0.4948, 0.0153], ["Sc", 0.7338, 0.3548, 0.0465], ["Mg", 0.0258, 0.4096, 0.608], ["Mg", 0.4475, 0.7545, 0.5265], ["Sc", 0.0313, 0.2318, 0.9999], ["Sc", 0.583, 0.5316, 0.6098], ["Mg", 0.8892, 0.189, 0.5327], ["O", 0.866, 0.6643, 0.1004], ["O", 0.0105, 0.3732, 0.2961], ["Mg", 0.4047, 0.6436, 0.7395], ["Mg", 0.6073, 0.4833, 0.3252], ["Mg", 0.0887, 0.2332, 0.2578], ["O", 0.9869, 0.1004, 0.3084], ["Mg", 0.5142, 0.7468, 0.2889], ["O", 0.534, 0.3354, 0.3593], ["Sc", 0.9955, 0.9681, 0.1927], ["Sc", 0.6263, 0.259, 0.4809], ["Mg", 0.1635, 0.6445, 0.6786], ["O", 0.4741, 0.9075, 0.8581], ["O", 0.5092, 0.9008, 0.2337], ["O", 0.2413, 0.8524, 0.0148], ["Mg", 0.6446, 0.5873, 0.8711], ["O", 0.9, 0.6018, 0.3636], ["Mg", 0.7511, 0.0962, 0.02], ["Sc", 0.3934, 0.0782, 0.8627], ["O", 0.8705, 0.763, 0.7681], ["Sc", 0.6959, 0.6145, 0.1177], ["Mg", 0.5649, 0.23, 0.2246], ["Mg", 0.3229, 0.2621, 0.037], ["Sc", 0.5294, 0.9768, 0.3992], ["O", 0.9901, 0.8405, 0.9917], ["O", 0.6563, 0.7379, 0.9739], ["Sc", 0.1185, 0.4847, 0.3628], ["Mg", 0.7319, 0.7096, 0.3933], ["Mg", 0.3662, 0.3096, 0.2993], ["O", 0.6503, 0.2915, 0.9028], ["Mg", 0.1806, 0.2396, 0.5111], ["Mg", 0.5376, 0.9197, 0.6928], ["O", 0.3138, 0.2675, 0.6201], ["O", 0.4305, 0.5398, 0.5194], ["O", 0.122, 0.8129, 0.7429], ["O", 0.911, 0.0107, 0.538], ["Sc", 0.2435, 0.8882, 0.6211], ["Mg", 0.3146, 0.4371, 0.5873], ["O", 0.6207, 0.3538, 0.6279], ["O", 0.3815, 0.2604, 0.875], ["O", 0.6861, 0.7421, 0.2338], ["Sc", 0.9144, 0.5838, 0.7648], ["Mg", 0.1153, 0.1072, 0.7222], ["Mg", 0.4599, 0.0265, 0.1394], ["Sc", 0.9837, 0.675, 0.2309], ["O", 0.041, 0.2253, 0.6133], ["O", 0.7531, 0.5675, 0.6784], ["O", 0.2769, 0.4613, 0.2836], ["Sc", 0.9558, 0.5316, 0.0145], ["Mg", 0.3772, 0.8043, 0.9419], ["O", 0.2735, 0.0381, 0.7402], ["O", 0.3041, 0.7254, 0.6236], ["Mg", 0.3659, 0.5808, 0.361], ["O", 0.885, 0.1587, 0.9244], ["Mg", 0.6221, 0.9003, 0.9339], ["O", 0.8362, 0.7683, 0.5224], ["O", 0.1914, 0.9587, 0.2565], ["Mg", 0.1976, 0.4466, 0.1336], ["Sc", 0.9722, 0.8664, 0.6594], ["O", 0.7809, 0.9482, 0.9039], ["O", 0.9299, 0.4101, 0.753], ["Mg", 0.2139, 0.9962, 0.0867], ["O", 0.8322, 0.0003, 0.147], ["Mg", 0.7666, 0.9317, 0.4971], ["O", 0.0626, 0.0638, 0.0556], ["O", 0.6783, 0.559, 0.4567], ["Mg", 0.4507, 0.481, 0.114], ["O", 0.219, 0.0553, 0.5091], ["O", 0.7162, 0.2149, 0.1479], ["Mg", 0.6287, 0.2237, 0.7494], ["Sc", 0.1301, 0.772, 0.913], ["O", 0.4445, 0.3129, 0.1434], ["O", 0.7917, 0.1988, 0.6858], ["O", 0.7782, 0.2384, 0.4004], ["O", 0.2279, 0.2286, 0.3493], ["O", 0.533, 0.1214, 0.5037], ["O", 0.109, 0.2355, 0.8431], ["O", 0.4994, 0.5825, 0.2411], ["O", 0.5124, 0.0997, 0.7359], ["Mg", 0.7856, 0.3844, 0.6647], ["Mg", 0.9373, 0.2437, 0.7796], ["O", 0.814, 0.5784, 0.9112], ["Mg", 0.953, 0.9983, 0.9328], ["Mg", 0.2306, 0.5367, 0.894], ["O", 0.0634, 0.6003, 0.8829], ["Mg", 0.2524, 0.312, 0.7778], ["O", 0.608, 0.0083, 0.0607], ["O", 0.0794, 0.5638, 0.1315], ["O", 0.7341, 0.4619, 0.2085], ["Mg", 0.9998, 0.7231, 0.4575], ["O", 0.5138, 0.5168, 0.7823], ["O", 0.1268, 0.6586, 0.3546], ["Sc", 0.3891, 0.11, 0.6037], ["O", 0.703, 0.9271, 0.6585], ["Mg", 0.843, 0.5674, 0.5237], ["Mg", 0.5031, 0.386, 0.8965], ["O", 0.985, 0.8348, 0.3019], ["O", 0.1643, 0.4185, 0.511], ["Mg", 0.8103, 0.1269, 0.2769], ["O", 0.4182, 0.9292, 0.5636], ["O", 0.3643, 0.7484, 0.3723]]}, "structure_after_r2scan": {"lattice_angstrom": [[11.299, -0.032, -0.077], [-0.032, 11.597, 0.278], [-0.077, 0.278, 11.78]], "sites_fractional": [["O", 0.1579, 0.2832, 0.1066], ["O", 0.8761, 0.3948, 0.5227], ["O", 0.5927, 0.8112, 0.4375], ["Mg", 0.1986, 0.816, 0.3361], ["O", 0.0095, 0.6004, 0.6067], ["Mg", 0.7297, 0.7491, 0.6529], ["O", 0.3048, 0.6794, 0.8632], ["O", 0.707, 0.0018, 0.3476], ["Mg", 0.0562, 0.0122, 0.4511], ["O", 0.2356, 0.4797, 0.7292], ["O", 0.3471, 0.0847, 0.032], ["O", 0.0996, 0.8559, 0.516], ["O", 0.3107, 0.4559, 0.0105], ["O", 0.9812, 0.0031, 0.7639], ["Sc", 0.8336, 0.7629, 0.9315], ["O", 0.4496, 0.1082, 0.2871], ["O", 0.9088, 0.3635, 0.0339], ["Mg", 0.8024, 0.0276, 0.7425], ["O", 0.5557, 0.7167, 0.6673], ["Sc", 0.6917, 0.9201, 0.1963], ["Mg", 0.8418, 0.3994, 0.3468], ["Mg", 0.2858, 0.08, 0.3413], ["O", 0.5933, 0.4898, 0.0153], ["Sc", 0.7284, 0.3608, 0.0576], ["Mg", 0.0315, 0.4097, 0.6091], ["Mg", 0.4484, 0.7573, 0.5242], ["Sc", 0.0304, 0.2253, 0.9978], ["Sc", 0.5822, 0.5326, 0.6099], ["Mg", 0.8882, 0.1974, 0.5367], ["O", 0.8564, 0.6558, 0.0933], ["O", 0.9982, 0.3629, 0.3004], ["Mg", 0.4094, 0.6466, 0.7386], ["Mg", 0.5951, 0.4925, 0.3294], ["Mg", 0.0884, 0.2369, 0.2575], ["O", 0.9903, 0.1019, 0.3125], ["Mg", 0.5085, 0.7515, 0.2878], ["O", 0.5273, 0.3421, 0.3684], ["Sc", 0.0034, 0.9784, 0.2001], ["Sc", 0.6229, 0.2623, 0.4902], ["Mg", 0.1644, 0.6436, 0.6721], ["O", 0.475, 0.9044, 0.857], ["O", 0.5158, 0.9061, 0.2321], ["O", 0.2468, 0.845, 0.0098], ["Mg", 0.6402, 0.586, 0.8765], ["O", 0.9165, 0.5916, 0.3644], ["Mg", 0.744, 0.1165, 0.0202], ["Sc", 0.396, 0.074, 0.8634], ["O", 0.872, 0.7557, 0.7604], ["Sc", 0.6787, 0.6193, 0.1254], ["Mg", 0.5634, 0.2388, 0.2407], ["Mg", 0.3225, 0.2609, 0.039], ["Sc", 0.533, 0.9785, 0.3959], ["O", 0.9898, 0.8271, 0.9803], ["O", 0.6449, 0.7313, 0.9738], ["Sc", 0.0996, 0.4864, 0.3541], ["Mg", 0.7275, 0.7162, 0.3962], ["Mg", 0.361, 0.3287, 0.3037], ["O", 0.652, 0.2822, 0.9155], ["Mg", 0.1827, 0.2435, 0.5094], ["Mg", 0.5421, 0.9155, 0.6955], ["O", 0.3162, 0.2668, 0.6214], ["O", 0.4258, 0.546, 0.5164], ["O", 0.1239, 0.8074, 0.7372], ["O", 0.9134, 0.0178, 0.5415], ["Sc", 0.2466, 0.8879, 0.6195], ["Mg", 0.3132, 0.4365, 0.5862], ["O", 0.6158, 0.3551, 0.6329], ["O", 0.384, 0.2595, 0.8771], ["O", 0.7019, 0.7495, 0.2352], ["Sc", 0.9168, 0.5766, 0.7633], ["Mg", 0.1171, 0.1044, 0.7276], ["Mg", 0.4676, 0.0366, 0.1393], ["Sc", 0.9696, 0.6761, 0.222], ["O", 0.0455, 0.2253, 0.6163], ["O", 0.7574, 0.5626, 0.6697], ["O", 0.2729, 0.4739, 0.279], ["Sc", 0.9524, 0.5284, 0.0173], ["Mg", 0.3861, 0.7926, 0.9441], ["O", 0.276, 0.0341, 0.7396], ["O", 0.3058, 0.7245, 0.6206], ["Mg", 0.3169, 0.6007, 0.3813], ["O", 0.8846, 0.1536, 0.9228], ["Mg", 0.622, 0.8993, 0.9398], ["O", 0.8413, 0.769, 0.5141], ["O", 0.1974, 0.9694, 0.2514], ["Mg", 0.1952, 0.448, 0.1321], ["Sc", 0.9717, 0.8678, 0.6587], ["O", 0.7807, 0.9349, 0.8959], ["O", 0.9334, 0.4045, 0.7523], ["Mg", 0.2198, 0.9853, 0.0822], ["O", 0.8377, 0.0123, 0.1466], ["Mg", 0.7721, 0.9343, 0.4953], ["O", 0.0651, 0.0551, 0.0522], ["O", 0.6777, 0.5615, 0.4542], ["Mg", 0.4468, 0.484, 0.1124], ["O", 0.2243, 0.0591, 0.5077], ["O", 0.7103, 0.2171, 0.1562], ["Mg", 0.6283, 0.2264, 0.7601], ["Sc", 0.1334, 0.7668, 0.907], ["O", 0.4395, 0.3173, 0.152], ["O", 0.7892, 0.1982, 0.6878], ["O", 0.7699, 0.2363, 0.4031], ["O", 0.2294, 0.2339, 0.3504], ["O", 0.534, 0.1199, 0.5013], ["O", 0.1122, 0.2285, 0.8451], ["O", 0.5125, 0.5983, 0.2181], ["O", 0.5168, 0.0996, 0.7379], ["Mg", 0.7861, 0.3835, 0.6652], ["Mg", 0.9384, 0.2377, 0.7792], ["O", 0.8139, 0.5747, 0.9038], ["Mg", 0.9485, 0.9912, 0.9355], ["Mg", 0.232, 0.5307, 0.885], ["O", 0.0653, 0.5936, 0.8888], ["Mg", 0.2546, 0.3077, 0.7757], ["O", 0.6109, 0.0102, 0.0541], ["O", 0.0689, 0.5589, 0.1471], ["O", 0.7246, 0.4613, 0.215], ["Mg", 0.0081, 0.7215, 0.4553], ["O", 0.5148, 0.5139, 0.7827], ["O", 0.1454, 0.6557, 0.3704], ["Sc", 0.392, 0.1081, 0.6044], ["O", 0.7084, 0.9221, 0.6516], ["Mg", 0.8473, 0.5625, 0.5202], ["Mg", 0.5047, 0.3828, 0.9003], ["O", 0.0024, 0.8272, 0.2905], ["O", 0.1643, 0.4207, 0.5011], ["Mg", 0.811, 0.1318, 0.281], ["O", 0.4215, 0.9285, 0.5688], ["O", 0.3617, 0.7622, 0.3711]]}, "run_times": ["r²SCAN and HSE06 on the channel's crystal in our DFT code (4 atoms): 11 s on 16 vCPUs (Intel Xeon).", "melt, quench and vibrations of the glass with PET-MAD, 6 runs (129 atoms): 1,053 to 1,224 s each on 4 vCPUs (Intel Xeon).", "r²SCAN relaxation of the glass in our DFT code, 6 runs (129 atoms): 95 to 346 s each on 16 vCPUs (AMD EPYC, Intel Xeon).", "levels of the glass in our DFT code, once with HSE06 and twice with dielectric-dependent PBE0, 6 runs (129 atoms): 349 to 527 s each on 16 vCPUs (AMD EPYC).", "melt and quench of the insulator on the channel with PET-MAD, 10 runs (306 atoms): 1,740 to 3,187 s each on 16 vCPUs (AMD EPYC).", "r²SCAN relaxation of the stack in our DFT code, 10 runs (396 atoms): 299 to 756 s each on 16 vCPUs (AMD EPYC, Intel Xeon)."]}